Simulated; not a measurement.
{"formula": "Ca3Cu2Ge4", "space_group": "C2/m", "property": "orbital make-up of the electronic states", "method": {"name": "r²SCAN, with Löwdin's projections of the states", "program": "our DFT code", "known_error": "In our tests on 61 crystals, our DFT code and VASP agreed within 0.05 eV on a centre and 1 point on a share nine times in ten, but another choice of orbitals often changes a share by 10 to 60% of itself, and typically moves a centre by 0.1 eV, or by 0.3 for an early metal's d and 0.7 for a metal's p."}, "notes": ["Our DFT code projects the states on free atoms' orbitals, made orthogonal by Löwdin's method, and our own script averages over energy, so counts and shares are approximate.", "A shell's centre is the mean energy of the middle 80% of its filled states, over all its element's atoms, and its marks are the means around their 10% and 90% points. Its count includes its share of the bonds, so a formally empty shell has one too.", "Energies are from the Fermi level, and states are counted down to −12 eV, or −17 for Ge 4s and Ge 4p. A shell may have gaps between its marks, so its centre is a mean and needn't be a level. Weight in a distant band can pull a mark far out, and the centre too.", "Densities of states are of both spins, and are converged to about 5%, except beside narrow peaks and in dips. Those at the Fermi level are averaged over about 0.1 eV, so beside a steep edge they take in its tail.", "The rest of the states lies in shells that aren't named, such as most elements' outer s, or in no orbital, as between the atoms. Most metals' empty p shells aren't projected on, so their neighbours' counts and shares take in part of that weight.", "The empty d shell of Ca is projected on for the shares, and not for the counts.", "The d shell of Ca is wide enough to take in part of the neighbours' states, so its weight at the Fermi level can be too high."], "values": {"filled_shells": {"Cu 3d": {"electrons_per_atom": 9.7, "centre_eV": -3.26, "lower_mark_eV": -3.9, "upper_mark_eV": -2.3}, "Ge 4s": {"electrons_per_atom": 1.6, "centre_eV": -8.53, "lower_mark_eV": -10.5, "upper_mark_eV": -3.7}, "Ge 4p": {"electrons_per_atom": 3.5, "centre_eV": -2.59, "lower_mark_eV": -5.7, "upper_mark_eV": -0.6}}, "states_at_the_fermi_level_per_eV_per_atom": 0.36, "mean_states_per_eV_per_atom_in_ranges_from_the_fermi_level": {"−1.5 to 0 eV": 0.45, "−0.3 to 0 eV": 0.39, "0 to 0.3 eV": 0.31, "0 to 1.5 eV": 0.28}, "shares_at_the_fermi_level_percent": {"Ge 4p": 53, "Ca 3d": 27, "Cu 3d": 9, "Ge 4s": 3, "the rest": 7}, "states_at_the_fermi_level_per_eV_per_atom_of_its_element": {"Ca 3d": 0.29, "Cu 3d": 0.15, "Ge 4s": 0.028, "Ge 4p": 0.44}}, "structure": {"cell": {"a": 10.606, "b": 4.25, "c": 8.293, "beta": 103.55}, "sites": [["Ca", "2a", 0, 0, 0], ["Ca", "4i", 0.3756, 0, 0.3064], ["Cu", "4i", 0.3184, 0, 0.6463], ["Ge", "4i", 0.0943, 0, 0.4201], ["Ge", "4i", 0.2887, 0, 0.9318]], "relaxed_in": "r²SCAN", "starting_structure": "a calculated one from the Alexandria database"}, "ground_state": {"method": "r²SCAN", "program": "our DFT code", "energy_above_hull_meV_per_atom": 37, "magnetic_order": "none"}, "notes_on_the_results": {"notes": ["Within 1.5 eV of the Fermi level the density of states, per eV and atom and averaged over about 0.1 eV, is highest (0.56) at −0.75 eV. Within 1.5 eV of the Fermi level it is lowest (0.24) at +0.40 eV.", "The remaining notes are on the crystal's structure and ground state.", "Another structure of this formula, one from Alexandria in space group C2/m too but with its atoms arranged differently, lies 33 meV per atom below the crystal."]}, "run_times": {"this_property": ["Our DFT code, r²SCAN single point with density of states, 2 runs (9 atoms, 405 k-points, 2,312-point k-mesh for the density of states): 34 to 61 s each on 16 vCPUs (AMD EPYC).", "Of these, the runs added for the analysis of the shells (methods run: r²SCAN) used 9.1 vCPU-minutes.", "Of these, the runs added for the analysis of the Fermi level (methods run: r²SCAN) used 16 vCPU-minutes.", "A calculation may also rest on runs that weren't added for it."]}}